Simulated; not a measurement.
{"film": "amorphous In–Zn oxide (In:Zn = 1:5)", "defect": "one added H", "method": "Plane-wave PAW DFT in VASP 6.6.1, with the potentials In_d, Ga_d_GW, Zn, O and H, at 450 eV, in a periodic amorphous cell of about 72 metal atoms, made self-consistent at the one k-point (¼, ¼, ¼). Each run begins with a rough one in PBEsol, which in a charged cell gives a BRMIX warning, as it starts from neutral atoms. Every run is a single point at a structure that r²SCAN relaxed in our DFT code, in a cell that a learned potential had quenched. A defect's structure is a minimum from a search about one site. It needn't be the lowest there, nor its charge the stable one. The cell has one defect for about 100 O, and a uniform background cancels any charge. Its O are matched to the perfect film's by the least movement, which also names any vacant site, and a distance from the defect is from the nearest of that site and its H. The O K edge is the absorption of X-rays by one O's 1s electron, in the dipole approximation, as the mean of three polarisations. The cell is made self-consistent, without spin, with a whole 1s electron or half of one taken from that O and from the cell, in the meta-GGA r²SCAN or LAK. With that density held, the empty levels are found at four special k-points. A line's energy is its level, plus the cost in total energy of the whole hole in the same functional, plus one constant for each method, which puts crystalline ZnO's highest peak at 537.6 eV, the median of seven published spectra, which span 1.1 eV. Lines are Gaussians, 1 eV wide at half height, and there are no vibrations or excitations of a second electron. Everything is for 528 to 548 eV. The edge is where the cross-section first reaches 0.25 Mb, the mean energy is weighted by it, and a peak is a maximum that stands out by 3% of the highest. An initial-state shift is the depth of r²SCAN's 1s level with no hole, less the mean in the perfect cell. For that, the levels of the half of the atoms that lie furthest from the defect are aligned with the perfect cell's. The O is the hydroxyl's, or at a vacancy the one within 4 Å whose level the vacancy changes most, up or down. It's compared with the O at the same site of the perfect film. A film's spectrum would be the mean over all its O. The initial-state shifts aren't corrected for the charged defect's periodic images or background. In, Ga and Zn count as bonded to O within 2.65, 2.35 and 2.5 Å, and to H within 2.45, 2.2 and 2.25, and H to O within 1.3.", "film's_making": "The film is modelled by 6 cubic, periodic and stoichiometric cells of 150 atoms, with no surface and no hydrogen of their own. A learned potential cooled each from a melt, at 30 K/ps from 1,900 to 700 K, at no pressure. Most compositions were cooled more slowly, but those like this one then tend to crystallise. 2 more of this film's cells were dropped for beginning to crystallise. r²SCAN relaxed the cells to zero pressure, though a cube keeps a shear stress of about 1 GPa, and aged them: it put a vacancy (neutral, and +2) or a proton at each O, or a hydride beside each metal atom, relaxed, undid that and relaxed again, and kept any form that was over 0.04 eV lower with no O–O or metal–metal bond. A wider search can still find lower ones. A sputtered or ALD film isn't made so, and its structure may differ.", "known_errors": "At three sites in r²SCAN with a whole hole, a 3×3×3 mesh in place of the four k-points changed the cross-section by 1% on average, and moved the edge and peaks by at most 0.1 eV, though a faint peak can come or go. No larger cell was tried, and no second code has repeated a spectrum.", "lab_check": "Six measured peaks of crystalline β-Ga₂O₃, In₂O₃ and Mg(OH)₂ were compared with our nearest ones. On the scale that we had fixed beforehand, from the highest peaks of ZnO and MgO, r²SCAN's with a whole hole were 1.0 eV off on average, or 30% of the peaks' spacing, which misses our bar of 15%. That matched different peaks of MgO, so after seeing the spectra we set the scale here on ZnO alone. On it the miss is 0.5 eV (15%) with a whole hole in either functional, which is no fresh test. Half a hole does as well on the oxides, but gives no separate first peak in the hydroxide. The heights weren't checked, and we found no measured spectrum of a film like these or of a defect.", "series": "O K edges: added H atoms in amorphous In–Zn oxide (In:Zn = 1:5)", "cell": {"name": "cell 1, site 131, from a later search", "atoms_with_no_defect": "In12 Zn60 O78", "side_Å": 12.31, "film's_density_g/cm³": 5.92}, "charge": "+1", "hydrogen_is": "a hydroxyl", "atoms_within_4_Å_of_the_defect_or_described_below,_by_their_numbers_in_this_cell,_xyz_in_Å": "H 150: 0.00 0.00 0.00; O 130: 0.96 0.06 0.22; O 94: -1.55 -0.47 -0.88; Zn 15: 1.76 -1.24 -0.97; O 135: -1.47 0.71 1.98; Zn 37: 1.45 0.02 2.13; Zn 49: -0.97 2.29 0.83; Zn 28: -1.18 -1.32 2.18; Zn 63: -1.72 0.99 -2.12; O 125: -1.23 2.60 -1.07; In 3: -1.47 -2.56 -1.20; O 104: 0.71 -1.80 2.56; Zn 64: -3.17 -0.71 0.15; O 139: 0.58 -2.78 -1.74; O 126: -2.22 -2.42 0.93; O 93: 0.71 3.25 1.12; O 128: 2.76 -0.23 -2.29; O 144: 2.81 -2.60 0.00; O 136: 0.96 1.34 3.54", "about_this_form": ["A wider search in r²SCAN has since found a lower form at this site and charge.", "The film doesn't go back once this defect is undone, so its changes include a lasting rearrangement."], "O": "atom 130", "is": "a hydroxyl's O", "neighbours_(and_how_many_O_each_metal_has)": "Zn at 1.93 Å (4 O), Zn at 1.97 Å (4 O); H at 0.982 Å", "from_the_defect_Å": 0.98, "in_the_perfect_film": "Zn at 1.98 Å (4 O), Zn at 1.99 Å (4 O), Zn at 2.00 Å (4 O), Zn at 2.06 Å (4 O)", "moved_from_there_Å": 0.54, "initial-state_shift_in_r²SCAN_eV": 0.01, "of_which_the_change_from_the_perfect_film_eV": -0.11, "absorption_in_the_perfect_film": {"cross-section_in_Mb_at_every_0.5_eV_from_528_eV": {"r²SCAN, whole hole": "0.00 0.00 0.00 0.00 0.00 0.01 0.04 0.12 0.23 0.34 0.53 0.82 1.09 1.27 1.24 1.09 1.00 0.88 0.74 0.65 0.55 0.48 0.51 0.54 0.51 0.53 0.54 0.49 0.43 0.38 0.31 0.27 0.29 0.32 0.36 0.40 0.40 0.40 0.38 0.34 0.33", "r²SCAN, half a hole": "0.00 0.00 0.00 0.00 0.01 0.05 0.11 0.18 0.24 0.32 0.50 0.75 0.97 1.14 1.21 1.22 1.26 1.21 1.06 0.87 0.70 0.67 0.69 0.66 0.66 0.68 0.66 0.63 0.56 0.44 0.36 0.35 0.37 0.41 0.45 0.46 0.46 0.44 0.40 0.38 0.38", "LAK, whole hole": "0.00 0.00 0.00 0.00 0.00 0.02 0.06 0.15 0.26 0.37 0.58 0.86 1.10 1.25 1.18 1.05 0.96 0.83 0.69 0.62 0.52 0.46 0.50 0.53 0.50 0.51 0.52 0.46 0.41 0.36 0.29 0.26 0.27 0.31 0.34 0.38 0.40 0.40 0.37 0.33 0.32"}, "peaks_in_eV_(and_Mb)": {"r²SCAN, whole hole": "534.7 (1.29), 540.8 (0.55), 546.3 (0.40)", "r²SCAN, half a hole": "536.1 (1.26), 545.9 (0.46)", "LAK, whole hole": "534.6 (1.25), 539.4 (0.53), 546.3 (0.40)"}, "edge_eV": {"r²SCAN, whole hole": 532.09, "r²SCAN, half a hole": 532.11, "LAK, whole hole": 531.96}, "mean_energy_eV": {"r²SCAN, whole hole": 538.41, "r²SCAN, half a hole": 538.63, "LAK, whole hole": 538.32}}, "absorption_with_the_defect": {"cross-section_in_Mb_at_every_0.5_eV_from_528_eV": {"r²SCAN, whole hole": "0.00 0.00 0.00 0.00 0.00 0.00 0.00 0.02 0.05 0.11 0.17 0.24 0.38 0.60 0.80 0.92 0.96 1.00 1.15 1.24 1.16 0.97 0.85 0.83 0.75 0.68 0.65 0.63 0.59 0.53 0.46 0.42 0.37 0.33 0.32 0.31 0.32 0.34 0.37 0.39 0.39", "r²SCAN, half a hole": "0.00 0.00 0.00 0.00 0.00 0.00 0.02 0.04 0.09 0.12 0.15 0.22 0.34 0.49 0.60 0.67 0.73 0.83 0.98 1.07 1.04 0.95 0.92 0.90 0.90 1.00 1.05 1.04 0.96 0.81 0.70 0.59 0.50 0.46 0.42 0.41 0.41 0.41 0.43 0.42 0.42", "LAK, whole hole": "0.00 0.00 0.00 0.00 0.00 0.00 0.00 0.02 0.05 0.11 0.17 0.24 0.39 0.61 0.80 0.92 0.98 1.02 1.12 1.21 1.16 0.99 0.85 0.82 0.74 0.64 0.61 0.60 0.58 0.52 0.44 0.41 0.37 0.32 0.31 0.31 0.31 0.33 0.36 0.38 0.39"}, "peaks_in_eV_(and_Mb)": {"r²SCAN, whole hole": "537.5 (1.24)", "r²SCAN, half a hole": "537.6 (1.07), 541.1 (1.05)", "LAK, whole hole": "537.6 (1.21)"}, "edge_eV": {"r²SCAN, whole hole": 533.56, "r²SCAN, half a hole": 533.65, "LAK, whole hole": 533.53}, "mean_energy_eV": {"r²SCAN, whole hole": 539.38, "r²SCAN, half a hole": 540.04, "LAK, whole hole": 539.33}}, "change_from_the_perfect_film_eV": {"edge": {"r²SCAN, whole hole": 1.47, "r²SCAN, half a hole": 1.53, "LAK, whole hole": 1.57}, "mean energy": {"r²SCAN, whole hole": 0.96, "r²SCAN, half a hole": 1.42, "LAK, whole hole": 1.01}}, "run_times": ["r²SCAN ground state, with core levels and field gradients, in VASP, 2 runs (150 to 151 atoms): 390 to 479 s each on 16 vCPUs (AMD EPYC).", "r²SCAN single point with a core hole, and its absorption at that density, in VASP, 2 runs (150 to 151 atoms): 833 to 2,022 s each on 16 vCPUs (AMD EPYC).", "r²SCAN single point with half a core hole, and its absorption at that density, in VASP, 2 runs (150 to 151 atoms): 870 to 1,424 s each on 16 vCPUs (AMD EPYC, Intel Xeon).", "LAK single point with a core hole, and its absorption at that density, in VASP, 2 runs (150 to 151 atoms): 1,312 to 1,488 s each on 16 vCPUs (AMD EPYC, Intel Xeon).", "LAK ground state, with core levels and field gradients, in VASP, 2 runs (150 to 151 atoms): 378 to 443 s each on 16 vCPUs (AMD EPYC)."]}